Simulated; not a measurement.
{"series": "Ions by the loss of X from CF2ClX, in the gas", "what_changes": "the ligand X", "about": "These values are gathered from the members' own records, and the series may have further members that aren't given here. A pair of members is compared in the methods that have both. The methods disagree on it if two put it in opposite orders, each by more than any stated margin, and it's otherwise too close to tell if one is within that margin. Signs are counted likewise. A percentage is null where the mean size is within the margin. Agreement between methods doesn't show that they're right.", "quantities": [{"quantity": "the threshold at 0 K of dissociative attachment, with the electron on what is lost, in eV", "methods_and_checks": ["A threshold is the least energy that an electron has to bring for the parts at rest, with no barrier or resonance calculated, and a negative one means that the step gives out energy. Single points in PySCF, in a triple-zeta basis with diffuse functions (quadruple zeta for CCSD(T)), on ωB97X-D3(BJ) structures, with a shared spin–orbit shift and, unless the value is vertical, zero-point energy. A member may never have been made. Each ion has the lowest form that any start reached. Other isomers weren't searched for, and may lie lower. Thresholds of attachment aren't checked against measurements."], "members": [{"member": "e⁻ + CHF2Cl → CF2Cl + H⁻ (X = H)", "ωB97M-V": 3.55, "PBE0-D3(BJ)": 3.53, "r²SCAN-D4": 3.38, "B2GP-PLYP-D3(BJ)": 3.7, "CCSD(T)": 3.61}, {"member": "e⁻ + CF2ClBr → CF2Cl + Br⁻ (X = Br)", "ωB97M-V": -0.49, "PBE0-D3(BJ)": -0.58, "r²SCAN-D4": -0.67, "B2GP-PLYP-D3(BJ)": -0.58, "CCSD(T)": -0.52}, {"member": "e⁻ + CF2ClI → CF2Cl + I⁻ (X = I)", "ωB97M-V": -0.88, "PBE0-D3(BJ)": -0.97, "r²SCAN-D4": -1.06, "B2GP-PLYP-D3(BJ)": -0.92, "CCSD(T)": -0.89}], "agreement": {"margin": 0.05, "all methods": {"on_each_member's_sign": {"agree": 3, "disagree": 0}, "on_each_pair's_order": {"agree": 3, "disagree": 0}}, "PBE0-D3(BJ) against ωB97M-V": {"on_each_member's_sign": {"agree": 3, "disagree": 0}, "on_each_pair's_order": {"agree": 3, "disagree": 0}, "mean_difference": -0.0667, "mean_absolute_difference_as_percent_of_the_mean_size": 4.1, "mean_absolute_difference_in_changes_between_members_as_percent_of_their_mean_size": 1.6}, "r²SCAN-D4 against ωB97M-V": {"on_each_member's_sign": {"agree": 3, "disagree": 0}, "on_each_pair's_order": {"agree": 3, "disagree": 0}, "mean_difference": -0.177, "mean_absolute_difference_as_percent_of_the_mean_size": 10.8, "mean_absolute_difference_in_changes_between_members_as_percent_of_their_mean_size": 0.2}, "B2GP-PLYP-D3(BJ) against ωB97M-V": {"on_each_member's_sign": {"agree": 3, "disagree": 0}, "on_each_pair's_order": {"agree": 3, "disagree": 0}, "mean_difference": 0.00667, "mean_absolute_difference_as_percent_of_the_mean_size": 5.7, "mean_absolute_difference_in_changes_between_members_as_percent_of_their_mean_size": 5.4}, "CCSD(T) against ωB97M-V": {"on_each_member's_sign": {"agree": 3, "disagree": 0}, "on_each_pair's_order": {"agree": 3, "disagree": 0}, "mean_difference": 0.00667, "mean_absolute_difference_as_percent_of_the_mean_size": 2.0, "mean_absolute_difference_in_changes_between_members_as_percent_of_their_mean_size": 2.0}}}, {"quantity": "the threshold at 0 K of dissociative ionisation, in eV", "methods_and_checks": ["A threshold is the least energy that an electron has to bring for the parts at rest, with no barrier or resonance calculated, and a negative one means that the step gives out energy. Single points in PySCF, in a triple-zeta basis with diffuse functions (quadruple zeta for CCSD(T)), on ωB97X-D3(BJ) structures, with a shared spin–orbit shift and, unless the value is vertical, zero-point energy. A member may never have been made. Each ion has the lowest form that any start reached. Other isomers weren't searched for, and may lie lower. The check that follows covers only the members that are marked as within it. On 16 measured thresholds of dissociative ionisation (of halomethanes, three hydrides and three carbonyls), ωB97M-V is off by a mean of 0.25 eV (2.1%), which passes the limit of 3% that was set beforehand, as do its trends."], "members": [{"member": "e⁻ + CHF2Cl → CF2Cl⁺ + H + 2 e⁻ (X = H)", "note": "It's within the check.", "ωB97M-V": 12.69, "PBE0-D3(BJ)": 12.65, "r²SCAN-D4": 12.62, "B2GP-PLYP-D3(BJ)": 12.72, "CCSD(T)": 12.83}, {"member": "e⁻ + CF2ClBr → CF2Cl⁺ + Br + 2 e⁻ (X = Br)", "note": "It's within the check.", "ωB97M-V": 11.12, "PBE0-D3(BJ)": 11.22, "r²SCAN-D4": 11.22, "B2GP-PLYP-D3(BJ)": 11.16, "CCSD(T)": 11.25}, {"member": "e⁻ + CF2ClI → CF2Cl⁺ + I + 2 e⁻ (X = I)", "note": "It's within the check.", "ωB97M-V": 10.42, "PBE0-D3(BJ)": 10.54, "r²SCAN-D4": 10.51, "B2GP-PLYP-D3(BJ)": 10.5, "CCSD(T)": 10.56}], "agreement": {"margin": 0.05, "all methods": {"on_each_member's_sign": {"agree": 3, "disagree": 0}, "on_each_pair's_order": {"agree": 3, "disagree": 0}}, "PBE0-D3(BJ) against ωB97M-V": {"on_each_member's_sign": {"agree": 3, "disagree": 0}, "on_each_pair's_order": {"agree": 3, "disagree": 0}, "mean_difference": 0.06, "mean_absolute_difference_as_percent_of_the_mean_size": 0.8, "mean_absolute_difference_in_changes_between_members_as_percent_of_their_mean_size": 7.0}, "r²SCAN-D4 against ωB97M-V": {"on_each_member's_sign": {"agree": 3, "disagree": 0}, "on_each_pair's_order": {"agree": 3, "disagree": 0}, "mean_difference": 0.04, "mean_absolute_difference_as_percent_of_the_mean_size": 0.8, "mean_absolute_difference_in_changes_between_members_as_percent_of_their_mean_size": 7.5}, "B2GP-PLYP-D3(BJ) against ωB97M-V": {"on_each_member's_sign": {"agree": 3, "disagree": 0}, "on_each_pair's_order": {"agree": 3, "disagree": 0}, "mean_difference": 0.05, "mean_absolute_difference_as_percent_of_the_mean_size": 0.4, "mean_absolute_difference_in_changes_between_members_as_percent_of_their_mean_size": 2.2}, "CCSD(T) against ωB97M-V": {"on_each_member's_sign": {"agree": 3, "disagree": 0}, "on_each_pair's_order": {"agree": 3, "disagree": 0}, "mean_difference": 0.137, "mean_absolute_difference_as_percent_of_the_mean_size": 1.2, "mean_absolute_difference_in_changes_between_members_as_percent_of_their_mean_size": 0.4}}}, {"quantity": "the threshold at 0 K of dissociative attachment, with the electron on what remains, in eV", "methods_and_checks": ["A threshold is the least energy that an electron has to bring for the parts at rest, with no barrier or resonance calculated, and a negative one means that the step gives out energy. Single points in PySCF, in a triple-zeta basis with diffuse functions (quadruple zeta for CCSD(T)), on ωB97X-D3(BJ) structures, with a shared spin–orbit shift and, unless the value is vertical, zero-point energy. A member may never have been made. Each ion has the lowest form that any start reached. Other isomers weren't searched for, and may lie lower. Thresholds of attachment aren't checked against measurements."], "members": [{"member": "e⁻ + CHF2Cl → CF2Cl⁻ + H (X = H)", "ωB97M-V": 2.23, "PBE0-D3(BJ)": 2.31, "r²SCAN-D4": 2.18, "B2GP-PLYP-D3(BJ)": 2.27, "CCSD(T)": 2.29}, {"member": "e⁻ + CF2ClBr → CF2Cl⁻ + Br (X = Br)", "ωB97M-V": 0.66, "PBE0-D3(BJ)": 0.88, "r²SCAN-D4": 0.78, "B2GP-PLYP-D3(BJ)": 0.71, "CCSD(T)": 0.7}, {"member": "e⁻ + CF2ClI → CF2Cl⁻ + I (X = I)", "ωB97M-V": -0.04, "PBE0-D3(BJ)": 0.2, "r²SCAN-D4": 0.07, "B2GP-PLYP-D3(BJ)": 0.05, "CCSD(T)": 0.01}], "agreement": {"margin": 0.05, "all methods": {"on_each_member's_sign": {"agree": 2, "disagree": 0, "too_close_to_tell": 1}, "on_each_pair's_order": {"agree": 3, "disagree": 0}}, "PBE0-D3(BJ) against ωB97M-V": {"on_each_member's_sign": {"agree": 2, "disagree": 0, "too_close_to_tell": 1}, "on_each_pair's_order": {"agree": 3, "disagree": 0}, "mean_difference": 0.18, "mean_absolute_difference_as_percent_of_the_mean_size": 18.4, "mean_absolute_difference_in_changes_between_members_as_percent_of_their_mean_size": 7.0}, "r²SCAN-D4 against ωB97M-V": {"on_each_member's_sign": {"agree": 2, "disagree": 0, "too_close_to_tell": 1}, "on_each_pair's_order": {"agree": 3, "disagree": 0}, "mean_difference": 0.06, "mean_absolute_difference_as_percent_of_the_mean_size": 9.6, "mean_absolute_difference_in_changes_between_members_as_percent_of_their_mean_size": 7.5}, "B2GP-PLYP-D3(BJ) against ωB97M-V": {"on_each_member's_sign": {"agree": 2, "disagree": 0, "too_close_to_tell": 1}, "on_each_pair's_order": {"agree": 3, "disagree": 0}, "mean_difference": 0.06, "mean_absolute_difference_as_percent_of_the_mean_size": 6.1, "mean_absolute_difference_in_changes_between_members_as_percent_of_their_mean_size": 2.2}, "CCSD(T) against ωB97M-V": {"on_each_member's_sign": {"agree": 2, "disagree": 0, "too_close_to_tell": 1}, "on_each_pair's_order": {"agree": 3, "disagree": 0}, "mean_difference": 0.05, "mean_absolute_difference_as_percent_of_the_mean_size": 5.1, "mean_absolute_difference_in_changes_between_members_as_percent_of_their_mean_size": 0.9}}}]}